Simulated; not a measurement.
{"formula": "TiNbVZn", "space_group": "P4mm", "property": "electric field gradients and quadrupole couplings", "method": {"name": "r²SCAN", "program": "dft", "known_error": "In our tests on 74 crystals, none a known magnet or with a U, 83 quadrupole couplings lay typically 10% from the measured ones, but small ones can be far off, and in four salts with nearly degenerate d orbitals Fe's Mössbauer splittings were mostly 1.6 to 3 times too large."}, "notes": ["The gradients are for atoms at rest. Vzz is the tensor's principal value of largest size. A coupling is the size of eQVzz/h, for the isotope's tabulated quadrupole moment Q (Stone, IAEA, INDC(NDS)-0833, 2021).", "The gradients are those of the magnetic state, whose order, uneven filling of the orbitals or slight distortion can give a site a gradient or an asymmetry that the structure's symmetry forbids. Where it makes a site's atoms differ, the largest is given. An NQR line leaves out the hyperfine field of that order, which would split it.", "The remaining notes are on the crystal's structure and ground state.", "r²SCAN can give a metal moments that are too large, or that the real one lacks, and can choose the wrong order."], "caution": "Some of these results are doubtful; see the notes after them.", "structure": {"cell": {"a": 3.245, "c": 5.947}, "sites": [["Ti", "1a", 0, 0, 0], ["Nb", "1a", 0, 0, 0.4832], ["V", "1b", 0.5, 0.5, 0.2486], ["Zn", "1b", 0.5, 0.5, 0.7527]], "relaxed_in": "r²SCAN", "starting_structure": "a calculated one from the Alexandria database"}, "values": {"sites": {"Ti": {"Vzz_1e21_V_per_m2": 0.82, "asymmetry": 0.0, "isotope": "49Ti", "quadrupole_coupling_size_MHz": 4.92, "highest_NQR_line_MHz": 1.05}, "Nb": {"Vzz_1e21_V_per_m2": 6.37, "asymmetry": 0.0, "Vzz_axis": "along c (towards a neighbouring Ti)", "isotope": "93Nb", "quadrupole_coupling_size_MHz": 49.3, "highest_NQR_line_MHz": 8.22}, "V": {"Vzz_1e21_V_per_m2": 2.36, "asymmetry": 0.0, "isotope": "51V", "quadrupole_coupling_size_MHz": 2.96, "highest_NQR_line_MHz": 0.635}, "Zn": {"Vzz_1e21_V_per_m2": -3.0, "asymmetry": 0.0, "isotope": "67Zn", "quadrupole_coupling_size_MHz": 8.84, "highest_NQR_line_MHz": 2.65}}}, "ground_state": {"method": "r²SCAN", "program": "dft", "energy_above_hull_meV_per_atom": 90, "magnetic_order": "antiferromagnetic"}, "notes_on_the_results": {"notes": ["By Löwdin's projections, Nb's d orbitals hold 4.68 electrons, and dxy + dx²−y² − (dxz + dyz)/2 − dz² is +0.01, with z along the axis of Vzz. These counts move charge from anions to cations, so they compare only between sites with like neighbours, and to about 0.03 electron. A positive imbalance makes Vzz more positive, but uneven p orbitals, which aren't counted, often outweigh it.", "At Ti, V and Zn, a coarser mesh of k-points may change the gradient by up to a quarter, or by 0.04 × 10²¹ V/m² where it is small."]}, "run_times": {"this_property": ["r²SCAN single point with electric field gradients, 2 runs (8 atoms, spin-polarised): 45 s (1,600 k-points) and 58 s (3,200 k-points) on 16 vCPUs (AMD EPYC).", "r²SCAN single point (8 atoms, 1,728 k-points, spin-polarised): 74 s on 16 vCPUs (AMD EPYC).", "Together these used 47 vCPU-minutes."]}}